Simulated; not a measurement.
{"formula": "Rb3CuHg2F9", "space_group": "C2/m", "property": "Bader charges", "method": {"name": "r²SCAN+U (U = 3 eV on Cu), with Bader's analysis of the density", "program": "our DFT code", "known_error": "In our tests on over 100 crystals, our DFT code's and VASP's mean charges of an element differed by 0.01 e in the median, and by about 0.3 e at most, in perchlorates, where our DFT code's match a calculation with all the electrons."}, "notes": ["A Bader charge is not an oxidation state: in a salt it's usually smaller, and in an alloy it also counts how the atoms share the space.", "Our own script averages the atoms' charges, and gives any maximum of the density on a bond between two like atoms of a non-metal or metalloid to those atoms.", "The values leave out spin–orbit coupling.", "The remaining notes are on the crystal's structure and ground state.", "In our tests on five chlorides and bromides, the gap in r²SCAN with a U was up to 1.5 eV too narrow. We have tested no fluoride, whose gap may be several eV too narrow.", "r²SCAN+U can choose the wrong magnetic order, or give one to a crystal that really has none.", "With a U, an order of the d orbitals can distort a crystal far more than it really does."], "structure": {"cell": {"a": 10.865, "b": 6.121, "c": 7.599, "beta": 90.76}, "sites": [["Rb", "2a", 0, 0, 0], ["Rb", "4i", 0.3301, 0, 0.6753], ["Cu", "2c", 0, 0, 0.5], ["Hg", "4i", 0.3391, 0, 0.1857], ["F", "2b", 0, 0.5, 0], ["F", "4e", 0.25, 0.25, 0], ["F", "4i", 0.1825, 0, 0.3655], ["F", "8j", 0.0579, 0.2231, 0.6608]], "relaxed_in": "r²SCAN+U (U = 3 eV on Cu)", "starting_structure": "a calculated one from the Alexandria database"}, "values": {"mean_charges_e": {"Rb": 0.91, "Cu": 1.44, "Hg": 1.31, "F": -0.76}, "mean_basin_volumes_Å3": {"Rb": 25.1, "Cu": 8.8, "Hg": 17.4, "F": 14.9}}, "ground_state": {"method": "r²SCAN+U", "program": "our DFT code", "energy_above_hull_meV_per_atom": 7, "magnetic_order": "antiferromagnetic"}, "notes_on_the_results": {"notes": ["The remaining notes are on the crystal's structure and ground state.", "The crystal's relaxation began in space group P-3m1 with 15 atoms in the primitive cell, and didn't keep that symmetry."]}, "run_times": {"this_property": ["Our DFT code, r²SCAN+U single point with Bader charges (30 atoms, 72 k-points, spin-polarised): 85 s on 16 vCPUs (Intel Xeon)."]}}